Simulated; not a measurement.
{"formula": "HfZr3C2Te2", "space_group": "P3m1", "property": "relaxed structure and formation energy", "method": {"name": "r²SCAN", "program": "dft", "known_error": "On compounds other than oxides and halides in our tests, it missed measured formation enthalpies by 0.06 eV per atom and volumes by 1.6% on average. Its competing phases and elements may have used any of our builds. Put on one zero, their energies agreed within 0.13 meV per atom in nine of ten, but about one magnetic run in fifty ended in another state."}, "notes": ["A learned potential took the relaxation's first steps, and DFT finished it. No distortion of lower symmetry was looked for, except any that an order of spins or orbitals brings, so the crystal may be unstable against one.", "The values with spin–orbit coupling rest on a further run, with no atom moved. All the others leave it out.", "The hull is built from a list of measured and predicted phases of these elements, in the same method. Most of those were relaxed by a learned potential and then loosely by DFT, which in a few left the potential's cell as it was.", "In our tests the cohesive energies of 22 transition metals missed by 0.4 eV per atom on average, and a compound carries its elements' errors in proportion.", "The states at the Fermi level are averaged over about 0.1 eV.", "A label such as Zr1 counts that element's sites, in the structure's order.", "Our list of phases has no other structure of this formula, so none was compared."], "structure": {"cell": {"a": 3.551, "c": 13.237}, "sites": [["Hf", "1a", 0, 0, 0], ["Zr", "1a", 0, 0, 0.3227], ["Zr", "1b", "1/3", "2/3", 0.5003], ["Zr", "1b", "1/3", "2/3", 0.8245], ["C", "1c", "2/3", "1/3", 0.4112], ["C", "1c", "2/3", "1/3", 0.9164], ["Te", "1a", 0, 0, 0.6627], ["Te", "1b", "1/3", "2/3", 0.1596]], "relaxed_in": "r²SCAN", "before_relaxation": {"source": "a calculated one from the Open Quantum Materials Database", "space_group": "P3m1", "cell": {"a": 3.548, "c": 13.309}, "sites": [["Hf", "1a", 0, 0, 0], ["Zr", "1a", 0, 0, 0.3231], ["Zr", "1b", "1/3", "2/3", 0.501], ["Zr", "1b", "1/3", "2/3", 0.8245], ["C", "1c", "2/3", "1/3", 0.412], ["C", "1c", "2/3", "1/3", 0.9167], ["Te", "1a", 0, 0, 0.663], ["Te", "1b", "1/3", "2/3", 0.1598]]}}, "values": {"formation_energy_eV_per_atom": -1.024, "energy_above_hull_meV_per_atom": 32, "cohesive_energy_eV_per_atom": 6.42, "band_gap_eV": 0.0, "states_at_fermi_level_per_eV_per_atom": 0.2, "unenhanced_sommerfeld_coefficient_mJ_per_K2_per_mol_of_atoms": 0.47, "density_g_per_cm3": 8.4, "volume_Å3_per_atom": 18.06, "magnetic_order": "none", "formation_energy_with_spin_orbit_eV_per_atom": -1.02, "band_gap_with_spin_orbit_eV": 0.0, "states_at_fermi_level_with_spin_orbit_per_eV_per_atom": 0.2, "dimensions_of_bonding": 3, "is_polar": true, "nearest_neighbours_Å": {"Hf–C": 2.33, "Zr–C": 2.36, "Hf–Te": 2.94, "Zr–Te": 2.96}, "neighbours": {"Hf": "3 C at 2.33 Å, 3 Te at 2.94 Å, 3 Zr at 3.10 Å and 6 Hf at 3.55 Å [HfC₃Te₃ octahedron, angles 74 to 99°]", "Zr1 and Zr2": "3 C at 2.36 Å, 3 Te at 2.97 to 2.98 Å and 9 Zr (3 at 3.12 and 6 at 3.55 Å) [ZrC₃Te₃ octahedron, angles 73 to 97°]", "Zr3": "3 C at 2.38 Å, 3 Te at 2.96 Å, 3 Hf at 3.10 Å and 6 Zr at 3.55 Å [ZrC₃Te₃ octahedron, angles 74 to 96°]", "C1": "6 Zr at 2.36 Å", "C2": "3 Hf at 2.33 Å and 3 Zr at 2.38 Å", "Te1": "6 Zr (3 at 2.96 and 3 at 2.97 Å)", "Te2": "3 Hf at 2.94 Å and 3 Zr at 2.98 Å"}, "lowest_mixture_of_other_formulas": [{"formula": "Zr2CTe", "space_group": "P6_3/mmc", "share_of_atoms": 0.5, "formation_energy_eV_per_atom": -1.05, "structure_is_by_analogy": true}, {"formula": "HfC", "space_group": "Fm-3m", "share_of_atoms": 0.25, "formation_energy_eV_per_atom": -1.086, "structure_is_from": "the Materials Project"}, {"formula": "ZrTe", "space_group": "P-6m2", "share_of_atoms": 0.25, "formation_energy_eV_per_atom": -1.039, "structure_is_from": "the Materials Project"}], "energy_above_that_mixture_meV_per_atom": 32}, "notes_on_the_results": {"notes": ["Through its 3 C and 3 Te, Hf shares a face with 1 Zr, edges with 6 Hf and 3 Zr, and corners with 9 Zr. Through its 3 C and 3 Te, Zr1 shares a face with 1 Hf, edges with 9 Zr, and corners with 6 Hf and 3 Zr (Zr–C–Zr 180°). Through its 3 C and 3 Te, Zr2 shares a face with 1 Zr, edges with 9 Zr, and corners with 9 Zr (Zr–C/Te–Zr 140 to 180°). Through its 3 C and 3 Te, Zr3 shares a face with 1 Zr, edges with 3 Hf and 6 Zr, and corners with 3 Hf and 6 Zr (Zr–Te–Zr 140°).", "The formation energy is relative to hcp Hf, ω-Zr (lower in r²SCAN than its usual form), graphite and trigonal Te.", "No lower state came from starting with parallel spins.", "Its electrons could fill whole bands, but these overlap the next by at least 0.94 eV."]}, "run_times": {"relaxation_and_ground_state": ["The learned potential PET-MAD, first guess at the structure, which DFT may not use (8 atoms): 12 s on 4 vCPUs (AMD EPYC).", "r²SCAN single point, 5 runs (8 atoms): from 11 s to 20 s (both of those: 300 k-points, spin-polarised, light settings) on 4 vCPUs (AMD EPYC), summing to 69 s.", "r²SCAN relaxation (8 atoms, 324 k-points, 6 steps): 11 s on 16 vCPUs (AMD EPYC).", "r²SCAN single point with band energies (8 atoms, 363 k-points, bands at 211 k-points): 13 s on 16 vCPUs (AMD EPYC).", "r²SCAN single point with density of states (8 atoms, 192 k-points, 1,536-point k-mesh for the density of states): 30 s on 4 vCPUs (AMD EPYC).", "r²SCAN+SOC single point with density of states (8 atoms, 192 k-points, 1,536-point k-mesh for the density of states): 31 s on 16 vCPUs (AMD EPYC).", "Together these used 22 vCPU-minutes."]}}